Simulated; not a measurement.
{"property": "formation energy and charge levels of a defect in a 2D semiconductor or insulator", "host": "monolayer MoSi₂N₄ (MoSi₂N₄ type (α₁))", "formula": "MoSi2N4", "defect": "F on an outer site of N", "symbol": "F_N", "series": ["Atoms on an outer site of N, in monolayer MoSi₂N₄, with what is put in changing", "Monolayers with F on the site of an anion, with the host changing"], "method": "Plane-wave PAW DFT in our DFT code, on a free-standing monolayer that repeats only in its plane, with no symmetry and no vibrations. r²SCAN+rVV10 made 74 rough relaxations in a cell of 112 sites at one k-point, from different sites, remade bonds, random moves and net spins, and from the lowest neutral shapes among 120 relaxations in a learned potential. The search had no starts from the learned potential PET-MAD. In 3,051 other cases its starts gave a neutral form over 0.1 eV (4% of a typical gap) below the other first starts' in 1.0%, and such a form of another defect in 2.4%. That test covered only neutral states. r²SCAN+rVV10 relaxed the lowest few at each charge in the main cell of 252 sites at Γ, and HSE06, which has no dispersion here, relaxed the lowest few of those, and each charge's shape at the next. r²SCAN+rVV10 also tried HSE06's lowest. rev-vdW-DF2 relaxed only r²SCAN+rVV10's lowest, or failing that HSE06's. Each of these three functionals has its own lattice, which is held. Forces were brought under 0.025 eV/Å. The charges from −2 to +2 were tried. The screened hybrid is a single point on HSE06's structure. It is r²SCAN with a share of exact exchange that follows the sheet's calculated screening, from 10% at short range to 100% at long range. Spin–orbit coupling is only in the values that name it, which are single points with any moment along the normal. Each listed charge's lowest state in the main cell was tested by our DFT code's search for lower electronic states. A charged cell is corrected to a lone defect by our own form of the dielectric-slab correction (after Komsa and others, Phys. Rev. X 4, 031044), with r²SCAN+rVV10's static polarisabilities and the far atoms' potentials.", "lab_check_and_known_error": "This kind missed its lab check for levels, sites and ionisation energies, and passed it for the type of doping. The levels were measured by tunnelling in Mo and W dichalcogenides on substrates, while these sheets are free, and are themselves uncertain by 0.1 to 0.35 eV. With spin–orbit shifts added, HSE06's one-electron levels missed 21 measured depths by 0.30 eV on average (14% of the gap, against a mark of 10%), mostly by being shallower, and ordered 87% of clearly different pairs rightly. Its charge transition levels missed 12 by 0.29 eV (15%), the screened hybrid's by 0.27 (14%), and both ordered only 55% rightly. HSE06 had the measured type of doping in 24 of 26 cases, and the site, shape or spin in 10 of 14, some of them measured on thicker crystals, and two hosts' ionisation energies missed by 3% on average. Before doubtful measurements were set aside those were 25 of 29, 10 of 15 and, for three hosts, 6%. No formation energy was checked against a measurement. In r²SCAN+rVV10, and mostly in Mo and W dichalcogenides, a cell about twice as large moved formation energies and levels by 0.02 eV on average (under 1% of the mean energy or gap), though a shallow carrier's can move by 0.2. In that functional VASP repeated 49 formation energies to 0.02 eV on average (0.7% of their mean size), and 99 levels to under 0.01 eV (0.3% of the gap). In 59 cases from across this kind, a search with three times the starts found an HSE06 state that was over 0.1 eV lower (4% of a typical gap) at 10 of 195 charges, by up to 0.85 eV, though at none in a Mo or W dichalcogenide.", "definitions": "A defect counts as named while its guests stay near their sites and no other atom leaves its own by most of a bond. Other defects of the same atoms, such as swaps, weren't searched in full. Charge transition levels are thermodynamic, between the lowest shapes and spins found at each charge, and include the weakly screened energy of charging a sheet in vacuum. Of the band gaps, only the screened hybrid's and G₀W₀'s have that energy too, so a level just beyond another method's edge (a negative depth) can be inside a free sheet's gap. The screened hybrid's depths can be a few tenths of an eV too large, as its gap is mostly wider than G₀W₀'s and lacks spin–orbit coupling. A substrate or a dielectric would narrow the gap, and make donors and acceptors shallower. A carrier spreads over the cell if its mean weight on the outer half of the atoms is over 60% of that on all. A charge that is only such a carrier isn't counted, and a method that doesn't hold a charge has no value for its levels. A defect that is positive at mid-gap acts as a donor, and one that is negative as an acceptor, while a neutral one may still be a deep trap. There two charges are given where a level lies within 0.1 eV, and a neutral defect's spread carrier counts as given up. The screening length is 2π times the in-plane polarisability. One-electron levels are Kohn–Sham eigenvalues above that method's valence band, aligned by the far atoms with no charge correction. They're among the ten bands on either side of the last filled one, less those that spread over the cell. Without spin or spin–orbit coupling each holds two electrons. HSE06's solid reservoirs have r²SCAN+rVV10's cells, which are scaled to its own minimum unless they hold layers, chains or molecules. In a limit that is rich in one of the host's elements, the monolayer sets the other's, and no further compound is considered. A method in which the monolayer is unstable against its elements has no such limits. Heights count from the bent sheet, and nearest atoms are in Å from the defect's middle, with z along the normal. Moments are Hirshfeld's. A small v is a vacancy.", "notes": ["F_N(+2) fits the model of its charge poorly, so its correction is less sure.", "F_N(-2) fits the model of its charge poorly, so its correction is less sure.", "In HSE06 the level to the charge +1 lies well inside the valence band, and isn't listed.", "In HSE06 the charge -1 is stable over less than 0.15 eV, which is within the method's error."], "host_values": {"lattice_constants_Å": {"HSE06": [2.883], "r²SCAN+rVV10": [2.89], "rev-vdW-DF2": [2.903]}, "bonds_in_HSE06_Å": {"Si–N": [1.73, 1.74], "Mo–N": [2.07]}, "band_gap_eV": {"HSE06": 2.28, "screened hybrid": 2.85, "r²SCAN+rVV10": 1.9, "rev-vdW-DF2": 1.77, "r²SCAN+rVV10 with spin–orbit coupling": 1.9, "G₀W₀ from r²SCAN, on HSE06's structure": 2.65}, "valence_band_from_the_vacuum_eV": {"HSE06": -5.79, "screened hybrid": -6.03, "r²SCAN+rVV10": -5.47, "rev-vdW-DF2": -5.58, "r²SCAN+rVV10 with spin–orbit coupling": -5.47}, "static_screening_length_in_r²SCAN+rVV10_Å": 49.4, "formation_energy_eV_per_formula_unit": {"HSE06": -7.01, "r²SCAN+rVV10": -7.9, "rev-vdW-DF2": -7.17}}, "formation_energy_when_neutral_eV": {"from F₂ gas and N₂ gas": {"HSE06": 1.04, "r²SCAN+rVV10": 1.08, "rev-vdW-DF2": 0.81}}, "charge_with_the_Fermi_level_at_mid_gap": {"HSE06": "0", "screened hybrid": "0", "r²SCAN+rVV10": "0", "rev-vdW-DF2": "0"}, "charges_stable_within_the_gap": {"HSE06": [0, -1], "screened hybrid": [0, -1]}, "charge_transition_levels": [{"transition": "(+2/0)", "caution": "Some of these results are doubtful; see the notes after them.", "from_the_vacuum_eV": {"HSE06": -6.14, "screened hybrid": -6.11, "r²SCAN+rVV10": -6.12, "rev-vdW-DF2": -6.33, "r²SCAN+rVV10 with spin–orbit coupling": -6.12}, "above_the_valence_band_eV": {"HSE06": -0.34, "screened hybrid": -0.08, "r²SCAN+rVV10": -0.64, "rev-vdW-DF2": -0.75, "r²SCAN+rVV10 with spin–orbit coupling": -0.64}, "below_the_conduction_band_eV": {"HSE06": 2.63, "screened hybrid": 2.93, "r²SCAN+rVV10": 2.55, "rev-vdW-DF2": 2.51, "r²SCAN+rVV10 with spin–orbit coupling": 2.55}, "notes_on_the_results": {"caution": ["At the charge +2 the carrier is lower when spread over the cell in r²SCAN+rVV10, where a higher state that holds it is counted."]}}, {"transition": "(0/-1)", "from_the_vacuum_eV": {"HSE06": -3.59, "screened hybrid": -3.62, "r²SCAN+rVV10": -3.66, "rev-vdW-DF2": -3.84, "r²SCAN+rVV10 with spin–orbit coupling": -3.66}, "above_the_valence_band_eV": {"HSE06": 2.21, "screened hybrid": 2.4, "r²SCAN+rVV10": 1.81, "rev-vdW-DF2": 1.74, "r²SCAN+rVV10 with spin–orbit coupling": 1.81}, "below_the_conduction_band_eV": {"HSE06": 0.08, "screened hybrid": 0.45, "r²SCAN+rVV10": 0.09, "rev-vdW-DF2": 0.03, "r²SCAN+rVV10 with spin–orbit coupling": 0.09}}, {"transition": "(-1/-2)", "from_the_vacuum_eV": {"HSE06": -3.07, "screened hybrid": -2.97, "r²SCAN+rVV10": -3.0, "rev-vdW-DF2": -3.37, "r²SCAN+rVV10 with spin–orbit coupling": -3.0}, "above_the_valence_band_eV": {"HSE06": 2.73, "screened hybrid": 3.05, "r²SCAN+rVV10": 2.47, "rev-vdW-DF2": 2.21, "r²SCAN+rVV10 with spin–orbit coupling": 2.47}, "below_the_conduction_band_eV": {"HSE06": -0.44, "screened hybrid": -0.21, "r²SCAN+rVV10": -0.57, "rev-vdW-DF2": -0.44, "r²SCAN+rVV10 with spin–orbit coupling": -0.57}}], "agreement_of_the_methods": "HSE06, r²SCAN+rVV10 and rev-vdW-DF2 agree on the sign of the formation energy from the elements, and span 0.27 eV, or 25% of the largest. HSE06, screened hybrid, r²SCAN+rVV10 and rev-vdW-DF2 agree on its charge at mid-gap. From the vacuum, the 4 functionals' (+2/0) levels span 0.22 eV, or 10% of HSE06's gap. From the vacuum, the 4 functionals' (0/-1) levels span 0.25 eV, or 11% of HSE06's gap. From the vacuum, the 4 functionals' (-1/-2) levels span 0.40 eV, or 18% of HSE06's gap.", "states": [{"charge": 2, "method": "HSE06", "net_spin_μB": 0, "structure": "One F lies 0.17 Å sideways from a site of N, with 2 Si at 1.88 Å. From it, that site's other neighbours are 1 Si at 2.28 Å.", "Bader_charges_e": ["F -0.92"], "one_electron_levels_in_the_gap_eV": {"HSE06": ["2.03: empty, 41% on Si, 30% on N, 16% on Mo, 12% on F"], "r²SCAN+rVV10 with spin–orbit coupling": ["1.48 (×2): empty"]}, "charge_correction_eV": 4.44, "nearest_atoms": ["F 0.00 0.00 3.48", "Si -1.60 0.78 2.87", "Si 1.60 0.78 2.87", "Si 0.00 -2.18 2.81", "N -1.40 0.65 1.22", "N 1.40 0.65 1.22", "N 0.00 -1.76 1.22", "N -1.45 2.35 3.46", "N 1.45 2.35 3.46", "N -2.87 -0.17 3.46", "N 2.88 -0.17 3.46", "N 1.46 -2.70 3.46", "N -1.45 -2.70 3.46"], "next_states_found": [{"higher_by_eV": {"HSE06": 0.01}, "net_spin_μB": 0, "structure": "One F lies on a site of N, with 3 Si at 1.94, 2.01 and 2.03 Å."}]}, {"charge": 0, "method": "HSE06", "net_spin_μB": 0, "structure": "One F lies 0.93 Å outwards and 0.83 Å sideways from a site of N, with 1 Si at 1.63 Å. From it, that site's other neighbours are 2 Si at 2.63 Å.", "Bader_charges_e": ["F -0.90"], "one_electron_levels_in_the_gap_eV": {"HSE06": [], "r²SCAN+rVV10 with spin–orbit coupling": []}, "nearest_atoms": ["F 0.36 0.21 4.41", "Si 1.24 0.71 3.13", "Si -1.80 0.45 2.92", "Si -0.50 -1.78 2.92", "N 2.64 -0.20 3.48", "N 1.15 2.39 3.48", "N 1.02 0.59 1.38", "N -1.75 2.18 3.44", "N 1.01 -2.61 3.44", "N -1.83 0.60 1.20", "N -0.39 -1.88 1.20", "N -3.29 -0.24 3.46", "N -1.86 -2.73 3.46"]}, {"charge": -1, "method": "HSE06", "net_spin_μB": 1, "structure": "One F lies 1.36 Å outwards and 0.93 Å sideways from a site of N, with 1 Si at 1.66 Å. From it, that site's other neighbours are 2 Si at 2.91 Å.", "largest_moments_μB": ["Si 0.22", "Si 0.22", "Si 0.16", "N 0.05", "N 0.05"], "Bader_charges_e": ["F -0.89"], "one_electron_levels_in_the_gap_eV": {"HSE06": ["0.70: up, filled, 61% on Si, 29% on N, 5% on F, 5% on Mo"], "r²SCAN+rVV10 with spin–orbit coupling": ["0.67: filled"]}, "charge_correction_eV": 1.18, "nearest_atoms": ["F -0.40 0.23 4.84", "Si -0.85 0.49 3.26", "Si 0.31 -1.85 2.94", "Si 1.76 0.66 2.94", "N -1.02 2.28 3.47", "N -2.49 -0.26 3.48", "N -0.98 0.56 1.33", "N 0.41 -1.91 1.21", "N 1.86 0.60 1.21", "N 1.79 -2.70 3.46", "N 3.23 -0.20 3.46", "N 1.87 2.32 3.47", "N -1.08 -2.78 3.47"]}, {"charge": -2, "method": "HSE06", "net_spin_μB": 0, "structure": "One F lies 1.49 Å outwards and 0.95 Å sideways from a site of N, with 1 Si at 1.68 Å. From it, that site's other neighbours are 2 Si at 2.97 Å. Of the host's atoms, these have drawn together: Si–Si from 2.88 to 2.43 Å (×2).", "Bader_charges_e": ["F -0.90"], "one_electron_levels_in_the_gap_eV": {"HSE06": ["0.99: filled, 62% on Si, 29% on N, 5% on Mo"], "r²SCAN+rVV10 with spin–orbit coupling": ["1.01 (×2): filled"]}, "charge_correction_eV": 4.66, "nearest_atoms": ["F -0.41 0.24 4.98", "Si -0.66 0.38 3.33", "Si 0.22 -1.85 2.97", "Si 1.71 0.73 2.97", "N -1.00 2.27 3.51", "N -2.46 -0.27 3.51", "N -0.95 0.55 1.31", "N 1.77 -2.69 3.46", "N 3.22 -0.18 3.46", "N 0.41 -1.93 1.22", "N 1.87 0.61 1.22", "N 1.92 2.39 3.49", "N -1.11 -2.86 3.49"]}], "lowest_neutral_shapes_of_the_search": [{"method": "r²SCAN+rVV10, roughly, in the small cell", "above_the_lowest_eV": 0.0, "net_spin_μB": 0, "structure": "One F lies 0.97 Å outwards and 0.83 Å sideways from a site of N, with 1 Si at 1.64 Å. From it, that site's other neighbours are 2 Si at 2.65 Å."}, {"method": "r²SCAN+rVV10, roughly, in the small cell", "above_the_lowest_eV": 2.04, "net_spin_μB": 0, "structure": "One N lies 0.12 Å beyond the sheet's outer plane of atoms, in line with a site of Mo along the normal, with 3 Si at 1.67, 1.76 and 1.82 Å. One F lies 0.39 Å outwards and 0.60 Å sideways from a site of N, with 1 Si at 1.61 Å. From it, that site's other neighbours are 2 Si at 2.13 and 2.82 Å. A site of N is empty, and around it Si–Si is 2.33, 2.82 and 3.15 Å, against 2.89 Å in the perfect sheet. Those two sites are 2.89 Å apart, in one plane of atoms. Of the host's atoms, these have drawn together: Si–Si from 2.89 to 2.33 Å and Si–Si from 2.89 to 2.49 Å."}, {"method": "r²SCAN+rVV10, roughly, in the small cell", "above_the_lowest_eV": 2.3, "net_spin_μB": 0, "structure": "One Si lies 1.57 Å outwards and 0.38 Å sideways from a site of Si, with 2 N at 1.80 Å. From it, that site's other neighbours are 1 N at 3.40 Å. One F lies 0.32 Å sideways from a site of N, with 2 Si at 1.78 Å. Those two sites are 1.73 Å apart."}], "run_times": ["r²SCAN+rVV10 single point in our DFT code (112 atoms): 21 s on 4 vCPUs (AMD EPYC).", "r²SCAN+rVV10 rough relaxations of the search, up to eight in turn, in our DFT code, 16 runs (112 atoms): 84 to 1,372 s each on 4 vCPUs (AMD EPYC 9755).", "relaxations with a learned potential, and not DFT (112 atoms): 6 s on one shared H100.", "r²SCAN+rVV10 single point in our DFT code, 7 runs (252 atoms): 46 to 246 s each on 16 vCPUs (AMD EPYC, AMD EPYC 9755, Intel Xeon 6975P-C, Intel Xeon Platinum 8488C).", "r²SCAN+rVV10 relaxation in our DFT code, 8 runs (252 atoms): 127 to 584 s each on 16 vCPUs (AMD EPYC 9755, Intel Xeon 6975P-C, Intel Xeon Platinum 8375C).", "HSE06 single point in our DFT code (252 atoms): 15 s on one H200.", "HSE06 relaxation in our DFT code, 12 runs (252 atoms): 15 to 36 s each on one H100.", "HSE06 search for a lower electronic state in our DFT code, 6 runs (252 atoms): 47 to 76 s each on one H100.", "r²SCAN+rVV10 search for a lower electronic state in our DFT code, 5 runs (252 atoms): 507 to 843 s each on 16 vCPUs (AMD EPYC 9755, Intel Xeon 6975P-C).", "screened hybrid single point in our DFT code (252 atoms): 31 s on one H200.", "screened hybrid single point with a search for a lower electronic state in our DFT code, 5 runs (252 atoms): 51 to 168 s each on one H100.", "rev-vdW-DF2 single point in our DFT code (252 atoms): 52 s on 16 vCPUs (AMD EPYC).", "rev-vdW-DF2 relaxation with a search for a lower electronic state in our DFT code, 5 runs (252 atoms): 172 to 513 s each on 16 vCPUs (AMD EPYC 9755, Intel Xeon 6975P-C).", "r²SCAN+rVV10 spin–orbit single point in our DFT code (252 atoms): 25 s on one H200.", "r²SCAN+rVV10 spin–orbit single point with a search for a lower electronic state in our DFT code, 5 runs (252 atoms): 27 to 46 s each on one H100."]}